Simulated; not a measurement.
{"formula": "Pb3O5", "space_group": "Cmce", "property": "elastic stiffness", "method": {"name": "r²SCAN, from the stresses under small strains with the atoms relaxed, at 0 K", "program": "dft", "known_error": "In our tests of r²SCAN on semiconductors and insulators without moments, the bulk modulus was typically 6% from the measured one (167 crystals), and the shear modulus 4%, mostly too high (57)."}, "notes": ["The values leave out spin–orbit coupling.", "The remaining notes are on the crystal's structure and ground state.", "The gap in r²SCAN is typically 20 to 30% too narrow, by our tests."], "caution": "Some of these results are doubtful; see the notes after them.", "structure": {"cell": {"a": 7.918, "b": 22.61, "c": 10.901}, "sites": [["Pb", "4a", 0, 0, 0], ["Pb", "4b", 0.5, 0, 0], ["Pb", "8e", 0.25, 0.0806, 0.25], ["Pb", "8e", 0.25, 0.2626, 0.25], ["Pb", "8e", 0.25, 0.4202, 0.25], ["Pb", "8f", 0, 0.1651, 0.0007], ["Pb", "8f", 0, 0.1739, 0.5072], ["O", "8f", 0, 0.0756, 0.1054], ["O", "8f", 0, 0.0754, 0.8361], ["O", "8f", 0, 0.0883, 0.4254], ["O", "8f", 0, 0.2434, 0.6692], ["O", "16g", 0.2029, 0.2015, 0.3931], ["O", "16g", 0.2153, 0.0085, 0.6233], ["O", "16g", 0.2236, 0.1547, 0.6255]], "relaxed_in": "r²SCAN", "starting_structure": "a calculated one from the Materials Project"}, "values": {"bulk_modulus_GPa": null, "shear_modulus_GPa": null, "young_modulus_GPa": null, "poisson_ratio": null, "elastically_stable": null, "elastic_constants_GPa": null, "density_g_per_cm3": 9.55}, "ground_state": {"method": "r²SCAN", "program": "dft", "energy_above_hull_meV_per_atom": 53, "magnetic_order": "none"}, "notes_on_the_results": {"notes": ["A strain of about 1% moves atoms by up to 0.43 Å, and that cell ends about 3 meV per atom below the relaxed crystal. So the crystal is unstable, or only a small barrier keeps it from a lower structure, and there are no reliable elastic constants. Atoms of the site O6, counting that element's sites in the structure's order, move furthest, one of them roughly along [10−1], under the strain ε₃ = +1%, ε₆ = −1.5% (x along a and y in the plane of a and b).", "A linear fit to the stresses all the same gives, in GPa, C₁₁ = 166, C₁₂ = 76.9, C₁₃ = 88.6, C₂₂ = 142, C₂₃ = 72.2, C₃₃ = 157, C₄₄ = 36.2, C₅₅ = 38.7, C₆₆ = −8.1 (atoms relaxed under strains of about 1%, x along a and y in the plane of a and b). By those the crystal would be mechanically unstable, but such a fit can't show that it is. These numbers may be far off, and don't count as results.", "That fit includes the lower structure's stress, so its numbers aren't this crystal's."]}, "run_times": {"this_property": ["r²SCAN relaxation in a fixed cell for the elastic constants, 3 runs (64 atoms, 24 k-points): from 6 s (7 steps) to 8 s (10 steps) on one H100 GPU, summing to 21 s.", "r²SCAN relaxation in a fixed cell for the elastic constants, 3 runs (64 atoms, 24 k-points): from 2.1 min (9 steps) to 2.9 min (12 steps) on 16 vCPUs, summing to 7.1 min.", "Together these used 1.9 vCPU-hours and 21 s of an H100."]}}